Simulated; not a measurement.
{"formula": "CoGeO3", "space_group": "C2/c", "property": "magnetic ground state among collinear orders", "method": {"name": "r²SCAN+U (U = 2.3 eV on Co)", "program": "dft", "known_error": "On oxides and halides with a U in our tests, it told rightly whether a magnet has a net moment or is an antiferromagnet in 158 of 184, missed measured ordered moments by 0.3 μB on average, and gave an order to 10 of 11 that really have none."}, "notes": ["The moments are spins alone, and a site's is that within a sphere whose radius is about 0.4 of its atom's shortest bond.", "A label such as Co1 counts that element's sites, in the structure's order.", "A real form can lie above another if it is made at high pressure or temperature. DFT can also misrank two forms, as r²SCAN puts rutile above anatase, and hcp Co above bcc.", "In our tests on oxides, the gap in r²SCAN with a U missed measured ones by 0.5 eV on average, and was about as often too wide as too narrow."], "caution": "Some of these results are doubtful; see the notes after them.", "values": {"magnetic_order": "antiferromagnetic", "kind_of_order_is_decided_in_this_method": true, "net_moment_μB_per_formula_unit": 0.0, "site_moments_μB": {"Co1": [2.62, -2.62], "Co2": [2.6, -2.6], "O1": [0.06, -0.06], "O2": [0.07, -0.07]}, "list_of_orders": [{"order": "the ground state's order (spins opposed in none of the Co1–Co2 pairs at 3.05 Å, none of the Co1–Co1 pairs at 3.08 Å, none of the Co2–Co2 pairs at 4.92 Å and all of the Co1–Co2 pairs at 4.98 Å)", "energy_meV_per_magnetic_atom": -4.0}, {"order": "spins opposed in none of the Co1–Co2 pairs at 3.05 Å, none of the Co1–Co1 pairs at 3.08 Å, all of the Co2–Co2 pairs at 4.92 Å and half of the Co1–Co2 pairs at 4.98 Å", "energy_meV_per_magnetic_atom": -2.8}, {"order": "spins opposed in none of the Co1–Co2 pairs at 3.05 Å, all of the Co1–Co1 pairs at 3.08 Å, all of the Co2–Co2 pairs at 4.92 Å and none of the Co1–Co2 pairs at 4.98 Å", "energy_meV_per_magnetic_atom": -0.3}, {"order": "parallel spins", "energy_meV_per_magnetic_atom": 0}, {"order": "spins opposed in all of the Co1–Co2 pairs at 3.05 Å, none of the Co1–Co1 pairs at 3.08 Å, none of the Co2–Co2 pairs at 4.92 Å and none of the Co1–Co2 pairs at 4.98 Å", "energy_meV_per_magnetic_atom": 4.1}]}, "structure": {"cell": {"a": 9.636, "b": 9.051, "c": 5.184, "beta": 101.16}, "sites": [["Co", "4e", 0, 0.0923, 0.25], ["Co", "4e", 0, 0.7309, 0.25], ["Ge", "8f", 0.1983, 0.4063, 0.2873], ["O", "8f", 0.1175, 0.2564, 0.1177], ["O", "8f", 0.1173, 0.0908, 0.6349], ["O", "8f", 0.1389, 0.4326, 0.593]], "relaxed_in": "r²SCAN+U (U = 2.3 eV on Co)", "starting_structure": "a measured one from the Crystallography Open Database"}, "measured": ["The measured magnetic order is antiferromagnetic, at 3 K, by neutron diffraction, on a twinned single crystal (Guo et al., arXiv:2109.07367, 2021).", "A real order can be non-collinear, or repeat over a longer distance than any of the few arrangements that are calculated."], "ground_state": {"method": "r²SCAN+U", "program": "dft", "energy_above_hull_meV_per_atom": 12}, "notes_on_the_results": {"notes": ["By their coarse meshes of k-points, the list's energies can be several meV off.", "One compound that might be among its lowest competing phases, Co₂₉Ge₁₃O₅₆ (from the Materials Project, space group R3, with 98 atoms in its primitive cell), went uncalculated, so the energy above the hull may be too low.", "Another structure of this formula, one built by analogy with a form of MnGeO₃, in space group R-3, lies 8 meV per atom below the crystal.", "Spins are parallel out to 4.92 Å, and opposed in all of the Co1–Co2 pairs at 4.98 Å and in all of the Co2–Co2 pairs at 5.02 Å. The spins form alternating (100) layers, 4.7 Å apart.", "This is the lowest state found from 23 collinear starts. The list's distances and energies, per Co, are from rougher runs with fewer k-points, on the structure relaxed from parallel spins. With the full k-points, and relaxed only where that promised a gain, this state lies 4.0 meV per Co below parallel spins. The list leaves out further states, from +0.1 up.", "The electrons with a U may settle in several states, and this is the lowest that a search found in this cell."]}}